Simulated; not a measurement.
{"formula": "LiBeAs", "space_group": "P4/nmm", "property": "surface energy and band edges", "of": {"face": "(1 0 0)", "termination": "half a plane of LiBeAs, with LiBeAs at 1.87 Å beneath it as cut"}, "method": {"name": "r²SCAN on a slab, with HSE06 for the band edges that are marked so", "program": "dft", "known_error": "In our tests on ten faces, ionisation energies were on average 0.4 eV off in HSE06 and 0.8 in r²SCAN, and up to 1.1 and 1.7 too low (MgO), and seven faces' affinities 0.3 and 0.4 eV off on average, and up to 0.9 and 1.2; the surface energy is untested."}, "notes": ["The band edges are the crystal's own, and leave out the face's states in the gap.", "The cut leaves half of one plane on each side, and a face that ends in a whole plane can have very different values.", "The cut breaks 17.3 Li–As (2.76 Å) and 8.6 Be–As (2.32 Å) bonds per nm², for the two new faces together.", "The slab is bare and stoichiometric. A learned potential (PET-OMat) chose its cut and starting positions, from which r²SCAN relaxed it, with its middle held. A reconstruction may have been missed.", "The remaining notes are on the crystal's structure and ground state.", "The gap in r²SCAN is typically 20 to 30% too narrow, by our tests."], "caution": "The crystal's structure or ground state is in some doubt; see the notes after the results.", "values": {"surface_energy_J_per_m2": 0.69, "ionisation_energy_eV": 4.4, "electron_affinity_eV": 2.98, "ionisation_energy_hse06_eV": 4.57, "electron_affinity_hse06_eV": 2.99, "gap_at_face_eV": 0.64, "filled_surface_states_above_valence_top_eV": 0.49, "empty_surface_states_below_conduction_bottom_eV": 0.29, "tensile_surface_stress_averaged_over_directions_N_per_m": 0.2, "outer_atoms_move_out_from_slab_middle_A": {"Li": -0.25, "As": 0.03, "Be": -0.28}}, "structure": {"origin_choice": 2, "cell": {"a": 3.738, "c": 6.193}, "sites": [["Li", "2c", 0.25, 0.25, 0.3494], ["Be", "2a", 0.75, 0.25, 0], ["As", "2c", 0.25, 0.25, 0.7776]], "relaxed_in": "r²SCAN", "starting_structure": "a measured one from the Crystallography Open Database", "slab": {"atoms": 72, "thickness_A": 22.4, "surface_cell": {"a": 3.74, "b": 12.39, "gamma": 90.0}}}, "ground_state": {"method": "r²SCAN", "program": "dft", "energy_above_hull_meV_per_atom": 0, "magnetic_order": "none"}, "notes_on_the_results": {"notes": ["Another cut of this face gives 0.64 J/m².", "The remaining notes are on the crystal's structure and ground state.", "Learned potentials relaxed some other structures of this formula and put them higher, and DFT didn't calculate them, so one may still be lower."]}, "run_times": {"this_property": ["The learned potential PET-OMat, first guess at the structure, which DFT may not use (6 atoms): 11 s on 4 vCPUs (AMD EPYC).", "The learned potential PET-OMat, screening and relaxations of candidate slabs, 3 runs (at most 128 atoms): from 48 s (1 face) to 2.6 min (12 faces) on 16 vCPUs (AMD EPYC), summing to 4.2 min.", "r²SCAN relaxation in a fixed cell (18 atoms, 25 k-points, cell with vacuum, 3 steps): 11 s on 4 vCPUs (Intel Xeon Platinum 8488C).", "r²SCAN single point, 2 runs: 7 s (18 atoms, 36 k-points, cell with vacuum) and 9 s (6 atoms, 144 k-points) on 4 vCPUs (AMD EPYC).", "r²SCAN relaxation in a fixed cell, 7 runs (cell with vacuum): from 5 s (24 atoms, 25 k-points, 2 steps) to 54 s (72 atoms, 12 k-points, 5 steps) on 16 vCPUs (AMD EPYC), summing to 2.0 min.", "r²SCAN single point, 10 runs: from 5 s (6 atoms, 144 k-points) to 49 s (48 atoms, 10 k-points, cell with vacuum) on 4 vCPUs (Intel Xeon), summing to 2.8 min.", "r²SCAN single point, 4 runs (cell with vacuum): from 10 s (36 atoms, 24 k-points) to 32 s (72 atoms, 24 k-points) on 16 vCPUs, summing to 71 s.", "r²SCAN single point with band energies, 4 runs (cell with vacuum): from 8 s (24 atoms, 36 k-points, bands at 23 k-points) to 1.9 min (72 atoms, 24 k-points, bands at 21 k-points) on 16 vCPUs, summing to 2.9 min.", "r²SCAN single point with band energies, 2 runs (6 atoms, bands at 1 k-point): 4 s (72 k-points) and 5 s (245 k-points) on 4 vCPUs (Intel Xeon).", "HSE06 single point with band energies (6 atoms, 245 k-points, bands at 3 k-points): 8 s on 16 vCPUs (AMD EPYC).", "HSE06 single point, 4 runs (cell with vacuum): from 14 s (18 atoms, 16 k-points) to 2.0 min (48 atoms, 10 k-points) on 16 vCPUs, summing to 3.2 min.", "Together these used 3.9 vCPU-hours.", "These runs were for 4 cuts of its faces together."]}}